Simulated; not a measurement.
{"formula": "KMgTiCl6", "space_group": "C2/c", "property": "lattice thermal conductivity", "of": {"temperature_K": 300}, "method": {"name": "the phonons' Boltzmann equation with three-phonon, four-phonon and isotope scattering but none by spins, and wave-like tunnelling between branches, on forces from r²SCAN+U+rVV10", "program": "The DFT code, phono3py 4.13 and FourPhonon 1.3, with our own scripts for the force constants", "known_error": "In our test of r²SCAN near 300 K on 7 crystals with such strongly damped phonons, it was typically a factor of 1.4 from the measured value, and mostly too low. None of those was a metal or a magnet, or held hydrogen."}, "notes": ["The crystal is taken as perfectly ordered, and any mixing of its elements on one kind of site, as in a solid solution, would usually lower the conductivity, and greatly if their masses differ widely.", "The conductivity is a mean over directions, for the perfect lattice as it is at 0 K, whether or not that survives to this temperature.", "The force constants were fitted to the forces in 78 randomly displaced supercells, with Born charges found by perturbation theory with PBEsol+U, on the crystal as relaxed in that, with a U of 4 eV on Ti.", "The forces are those of the ferromagnetic state that was calculated, at 0 K. Heat that the spins carry is left out, and so is their scattering of phonons. That scattering would lower the lattice's part, above all where the spins are disordered. In our test at 300 K, MnF₂, MnO and MnTe, and NiO and Fe₂O₃ with a U, came out at 0.7 to 1.4 times their measured conductivities, but Cr₂O₃ at 3.4 times.", "The strongest bonds set the cubic forces' share, which says little of a loosely held atom.", "The carriers' medians are weighted by the heat that each mode carries, and that of the free path needn't be the product of the other two. These medians follow whichever modes still carry the heat, so more scattering can raise them.", "The carriers' speed along a direction is only its part that way, and the figures that name no direction are of the mean.", "Branches are counted from the lowest at each wavevector.", "The phonons' mesh has 450 wavevectors, and a listed mode's share of the heat is that of all its equivalent wavevectors together. The modes nearest Γ also stand for the longer waves that the mesh misses, so their shares, and those of the lowest frequencies, depend on the mesh. The four-phonon rates are sampled at random, so the lifetime and share of a mode that is scattered mostly that way can be far off.", "Tunnelling between branches is in the conductivity, and is left out of the shares of the heat and of the medians.", "An element's sites are numbered in the order in which the structure lists them.", "The heat capacity and the diffusivity too are the vibrations' alone.", "Wavevectors q are in the reciprocal axes of the conventional cell. After ≡ comes the shortest equivalent one.", "The remaining notes are on the crystal's structure and ground state.", "The crystal's structure is within 0.1 Å of space group P-31c.", "In our tests on five chlorides and bromides, the gap in r²SCAN with a U was up to 1.5 eV too narrow.", "r²SCAN+U+rVV10 can choose the wrong magnetic order, or give one to a crystal that really has none.", "A U can give moments to a compound with one d electron that really has none, as it does the metal SrVO₃, and VO₂, whose ions really pair.", "With a U, an order of the d orbitals can distort a crystal far more than it really does."], "caution": "Some of these results are doubtful; see the notes after them.", "values": {"conductivity_W_per_m_K": 1.0, "conductivity_by_axis_W_per_m_K": {"a": 1.3, "b": 1.2, "c": 0.57}, "isotopically_pure_conductivity_W_per_m_K": 1.0, "conductivity_in_100_nm_grains_W_per_m_K": 0.94, "conductivity_by_axis_within_one_100_nm_grain_W_per_m_K": {"a": 1.2, "b": 1.1, "c": 0.51}, "frequency_below_which_heat_is_carried_in_100_nm_grains_cm-1": {"50%": 40, "90%": 140}, "percent_of_heat_by_the_lowest_three_branches_in_100_nm_grains": 46, "lattice_thermal_diffusivity_mm2_per_s": 0.72, "isochoric_heat_capacity_MJ_per_m3_K": 1.45, "heat_carriers": {"median_free_path_nm": 5.6, "median_speed_km_per_s": 2.0, "median_lifetime_ps": 2.9, "percent_of_heat_capacity_that_carries_half_the_heat": 1.6}, "heat_carriers_along_the_best_direction": {"median_speed_km_per_s": 1.7, "median_lifetime_ps": 2.9, "percent_of_heat_capacity_that_carries_half_the_heat": 0.87}, "heat_carriers_along_the_worst_direction": {"median_speed_km_per_s": 1.1, "median_lifetime_ps": 3.1, "percent_of_heat_capacity_that_carries_half_the_heat": 0.89}, "frequency_below_which_heat_is_carried_cm-1": {"50%": 38, "90%": 130}, "percent_of_heat_by_frequency_cm-1": {"0 to 20": 19, "20 to 40": 36, "40 to 60": 17, "60 to 80": 8, "80 to 100": 6, "100 to 120": 3, "120 to 140": 2, "140 to 160": 1, "160 to 180": 1, "180 to 200": 2, "over 200": 5}, "percent_of_heat_by_branch": {"1": 13, "2": 20, "3": 19, "4": 9, "5": 8, "6": 7, "7 to 54": 24}, "modes_that_carry_the_most_heat": [{"branch": 3, "at": "q = (0, 1/5, 0)", "equivalent_wavevectors": 2, "frequency_cm-1": 30, "speed_km_per_s": 4.8, "lifetime_ps": 12, "percent_of_heat": 3.1}, {"branch": 2, "at": "q = (1/9, 0, 0)", "equivalent_wavevectors": 2, "frequency_cm-1": 15, "speed_km_per_s": 2.7, "lifetime_ps": 38, "percent_of_heat": 2.9}, {"branch": 2, "at": "q = (0, 1/5, 1/5)", "equivalent_wavevectors": 4, "frequency_cm-1": 17, "speed_km_per_s": 2.9, "lifetime_ps": 16, "percent_of_heat": 2.4}, {"branch": 3, "at": "q = (1/9, 0, 0)", "equivalent_wavevectors": 2, "frequency_cm-1": 27, "speed_km_per_s": 4.7, "lifetime_ps": 9.4, "percent_of_heat": 2.2}, {"branch": 2, "at": "q = (1/9, 1/5, 0)", "equivalent_wavevectors": 4, "frequency_cm-1": 22, "speed_km_per_s": 2.9, "lifetime_ps": 12, "percent_of_heat": 1.8}, {"branch": 4, "at": "q = (0, 1/5, 1/5)", "equivalent_wavevectors": 4, "frequency_cm-1": 33, "speed_km_per_s": 4.1, "lifetime_ps": 6.1, "percent_of_heat": 1.8}, {"branch": 4, "at": "q = (1/9, 1/5, 0)", "equivalent_wavevectors": 4, "frequency_cm-1": 40, "speed_km_per_s": 4.6, "lifetime_ps": 4.4, "percent_of_heat": 1.7}, {"branch": 3, "at": "q = (0, 0, 1/5)", "equivalent_wavevectors": 2, "frequency_cm-1": 14, "speed_km_per_s": 2.7, "lifetime_ps": 26, "percent_of_heat": 1.6}], "heat_capacity_weighted_anharmonic_linewidth_percent_of_frequency": 6.4, "cubic_forces_at_classical_thermal_displacements_percent_of_harmonic": 23, "four_phonon_percent_of_heat_carrying_phonons_scattering": 17, "tunnelling_percent_of_conductivity": 33}, "structure": {"cell": {"a": 6.419, "b": 11.102, "c": 13.423, "beta": 90.18}, "sites": [["K", "4a", 0, 0, 0], ["Mg", "4e", 0, 0.3298, 0.25], ["Ti", "4e", 0, 0.6657, 0.25], ["Cl", "8f", 0.1297, 0.4985, 0.8536], ["Cl", "8f", 0.1789, 0.1876, 0.8539], ["Cl", "8f", 0.1903, 0.184, 0.3558]], "relaxed_in": "r²SCAN+U+rVV10 (U = 1.4 eV on Ti)", "starting_structure": "a calculated one from the Alexandria database"}, "ground_state": {"method": "r²SCAN+U+rVV10", "program": "dft", "energy_above_hull_meV_per_atom": 3, "magnetic_order": "ferromagnetic", "kind_of_order_is_decided_in_this_method": false}, "notes_on_the_results": {"notes": ["Those differ slightly, which adds to the error of any difference between the runs, and can by itself fail a check.", "The conductivity would be 16% higher without four-phonon scattering, and unchanged in the relaxation-time approximation.", "Our own correction for the longest sound waves, which phono3py's mesh samples poorly, gives 8% of the conductivity.", "The grains' walls are taken to scatter every phonon. The conductivity in grains includes 0.34 W/(m K) of tunnelling, which was calculated again with the walls' scattering added to the modes' widths. The values by axis within one grain include tunnelling.", "Tunnelling isn't calculated again for the mean values without four-phonon scattering and with one isotope of each element, but is held at 0.34 W/(m K).", "By the fitted force constants, the lowest optical mode at Γ is 38 cm⁻¹, moving the atoms mostly along a, with 76% of its kinetic energy on Cl (27% on Cl1 and 26% on Cl3) and 16% on Ti; and the lowest mode of the waves that double the cell, at the zone-boundary point q = (1, 0, 0) ≡ (0, 1, 0), is 21 cm⁻¹, with 83% of its kinetic energy on Cl (44% on Cl2 and 30% on Cl3) and 11% on Ti. Under 40 cm⁻¹ the fit can be off by tens of cm⁻¹, and can hide a weak instability. A mode can be low because its atoms are heavy, so these shares needn't show which atom is held most loosely.", "At 300 K its phonons are strongly damped. Heat then also shifts their frequencies, which is left out, and can change the value by a third or more.", "A separate calculation of its harmonic spectrum, by frozen waves, found no imaginary mode at its own wavevectors.", "The remaining notes are on the crystal's structure and ground state.", "The crystal's relaxation began in space group P-31c with 18 atoms in the primitive cell, and didn't keep that symmetry.", "The magnetic order is undecided, since the lowest states are too close to rank with confidence."]}, "run_times": {"this_property": ["Drawing of randomly displaced supercells: 1 s on 4 vCPUs (Intel Xeon).", "r²SCAN+U+rVV10 single point, with its SCF unconverged, 7 runs (spin-polarised): from 14 min (90 atoms, 4 k-points) to 38 min (90 atoms, 6 k-points) on 16 vCPUs, summing to 3.0 h.", "r²SCAN+U+rVV10 single point, 7 runs (spin-polarised): from 27 min (72 atoms, 6 k-points) to 58 min (72 atoms, 2×2×2 k-mesh) on 32 vCPUs, summing to 4.6 h.", "r²SCAN+U+rVV10 single point, 4 runs (spin-polarised): from 22 min (72 atoms, 3 k-points) to 42 min (90 atoms, 3 k-points) on 16 vCPUs, summing to 2.2 h.", "r²SCAN+U+rVV10 single point, 71 runs (spin-polarised): from 55 s (54 atoms, 6 k-points) to 17 min (72 atoms, 2×2×2 k-mesh) on 16 vCPUs, summing to 5.0 h.", "PBEsol+U single point, 4 runs (18 atoms, spin-polarised): from 10 s to 15 s (both of those: 12 k-points, light settings) on 4 vCPUs, summing to 55 s.", "PBEsol+U search for the lowest filling of the orbitals, 2 runs (18 atoms, 9 k-points, spin-polarised, light settings): 13 to 46 s each on 4 vCPUs.", "PBEsol+U relaxation, 2 runs (18 atoms, spin-polarised): 11 s (96 k-points, 2 steps) and 27 s (24 k-points, 7 steps) on 16 vCPUs.", "PBEsol+U single point with band energies, 3 runs (18 atoms, 96 k-points, spin-polarised): from 23 s (bands at 15 k-points) to 65 s (bands at 17 k-points) on 16 vCPUs (Intel Xeon), summing to 1.9 min.", "PBEsol+U DFPT permittivity and Born charges with their ground state (18 atoms, 32 k-points, spin-polarised): 4.4 min on 16 vCPUs (Intel Xeon).", "phono3py and FourPhonon, phonon Boltzmann transport with three-phonon scattering and randomly sampled four-phonon processes, after a fit of force constants to given forces (18 atoms, 450 three-phonon q-points): 7.9 min on 16 vCPUs (AMD EPYC).", "Together these used 317 vCPU-hours."]}}